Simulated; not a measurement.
{"formula": "LiNbO3", "space_group": "R-3", "property": "point defect", "of": {"defect": "Ho on Li's site"}, "method": {"name": "r²SCAN supercell at one k-point, searched from several starting structures in PBEsol, relaxed in VASP, given its energies by single points in our DFT code, corrected for its size, and set against HSE06's band edges, with the 4f electrons of Ho held in the core, as many as Ho³⁺ has", "program": "VASP 6.6.1 for the supercells' structures, with our DFT code for their energies, our DFT code for the band edges and the permittivity, and pydefect 0.10.1 for the correction", "known_error": "This sort of defect wasn't checked systematically, but donors' levels deeper than 0.1 eV were 0.4 eV from measured ones on average, and anion vacancies' 0.6 eV; any level at which the 4f shell of Ho gains or loses an electron is missing, and so is any charge that needs one; formation energies were 0.5 eV off for Schottky and Frenkel pairs, nearly all in halides, and a like calculation of neutral oxygen vacancies was 0.8 eV off. All those tests but the oxygen vacancies' had VASP's energies for the supercells, and not our DFT code's. The cells weren't relaxed again in our DFT code, which would usually change the energies only slightly."}, "notes": ["Charges from +2 to 0 were calculated, in a supercell of 80 atoms whose images lie 10.4 Å apart. There, at one mean-value k-point, away from Γ, VASP relaxed eleven defect structures with PBEsol, and then, with r²SCAN, the best at each charge that the defect held. A relaxation stops, often at its first step in the second functional, once it is predicted to gain under 4 meV more in the first or 8 meV in the second, and that gain is counted. One that runs out of steps may have up to 50 meV left. The size correction (after Kumagai and Oba) uses a static permittivity of 11 to 27 by axis.", "Only the nearest neighbours are listed, so longer bonds may be left out. In such a compound of Nb, HSE06's gap may be too wide as well as too narrow, and the levels' depths err with it. The edges' error also passes into the formation energies of charged states, and of those with a shallow or localised carrier.", "The remaining notes are on the crystal's structure and ground state.", "A real form can lie above another if it is made at high pressure or temperature. DFT can also misrank two forms, as r²SCAN puts rutile above anatase, and hcp Co above bcc.", "In a wide-gap oxide of Ti, V, Nb, Ta, Mo or W, the gap in r²SCAN is typically 0 to 15% below the measured edge of absorption, by our tests."], "caution": "Some of these results are doubtful; see the notes after them.", "structure": {"cell": {"a": 5.209, "c": 14.218}, "sites": [["Li", "6c", 0, 0, 0.1432], ["Nb", "6c", 0, 0, 0.3562], ["O", "18f", 0.0289, 0.3173, 0.2556]], "relaxed_in": "r²SCAN", "starting_structure": "a measured one from the Crystallography Open Database"}, "values": {"host_band_gap_eV": 5.5, "stable_charges": [2, 0], "further_charges_may_be_stable": true, "transition_levels": [{"charges": "+2/0", "above_valence_band_eV": 4.53, "below_conduction_band_eV": 0.97}], "formation_energy_with_fermi_level_at_valence_band_top_eV": {"+2": -7.16, "0": 1.9}, "formation_energy_with_fermi_level_in_mid_gap_eV": -1.66, "growth_for_these_energies": {"favours_the_defect": "most", "chemical_potentials_from_elements_at_0_K_eV": {"Ho": -5.57, "Li": -1.88}, "in_equilibrium_with": ["solid Li₃NbO₄ from the Materials Project", "solid LiNb₃O₈ from the Materials Project", "solid HoNbO₄ from the Materials Project", "solid LiNbO₂ from the Materials Project"]}}, "ground_state": {"method": "r²SCAN", "program": "our DFT code", "energy_above_hull_meV_per_atom": 31, "magnetic_order": "none"}, "notes_on_the_results": {"notes": ["Aligned by the mean electrostatic potential, HSE06's valence-band top lies 0.72 eV below r²SCAN's, and its conduction-band bottom 0.42 eV above r²SCAN's, whose gap is 4.36 eV with the supercell's settings. Unless it is said below, a deep level stays put while those edges move, so its depth changes by that edge's shift.", "The formation energies and levels are from single points in our DFT code with r²SCAN, at the same k-point, on the structures that VASP relaxed: the perfect cell's and the defect's at charges of +2, +1 and 0, and also as the trapped electron distorts it. The elements' energies are our DFT code's too, as the chemical potentials are. The structures, the spins, the orbitals that decide which states count and the relaxation that follows a capture are VASP's. So are r²SCAN's own gap and band edges above. Our DFT code holds the 4f electrons of Ho in the core too, with an f projector that was set by agreement with VASP.", "The level (+2/0) takes more than one electron at once, but there the charge +1 lies 0.01 eV higher with its electron self-trapped (and its self-interaction taken out), so near that a negative U isn't shown.", "At a charge of +2, it has 6 O at 2.18 to 2.27 Å, where Li had 6 O at 2.14 to 2.25 Å. At a charge of 0, it has 6 O at 2.14 to 2.33 Å, where Li had 6 O at 2.14 to 2.25 Å.", "These energies put the crystal 4 meV per atom above its competing phases of other formulas, which is within the functional's error, so it is taken as level with them, which narrows the chemical potentials' range or fixes them.", "The following capture's numbers are only for information, and aren't settled, since one of its two states is never stable. At a charge of +1 the defect can capture a hole from the valence-band top, which frees 4.54 eV. The atoms then move, and give 1.12 eV to phonons, so the emission peaks at 3.42 eV. Of that relaxation, 0.29 eV is the correction for the cell's size, mostly for the ions' polarisation beyond it. The motion and its forces are only those within the cell. By the forces that set off that motion, the phonons' mean energy is 64 meV, and so the Huang–Rhys factor is 18. That makes the band 0.63 eV wide at half its height in the cold, and 0.69 eV at 300 K. The two states' parabolas cross 2.6 eV up, which is the classical barrier to capture without light. Any error in HSE06's gap passes into these energies. This capture is at the level (+2/+1), 4.54 eV above the valence-band top and 0.96 eV below the conduction-band bottom. That isn't among the levels above, since the state at a charge of +1 misses being stable by 0.01 eV where it comes nearest. In that state the electron traps itself. It is shared by two Nb, which close from 3.06 to 2.84 Å and hold 41% and 32% of its orbital. Stiff modes rule the phonons' mean energy, so the Huang–Rhys factor is a lower bound. This isn't the light of a transition within Ho's own d or f shells, which wasn't calculated. The hole is taken from its band's edge, though by this method it first traps itself in this crystal, by 0.77 eV, which would lower the zero-phonon line by as much. In our tests in GaN, this method's emission peaks were 0.15 to 0.9 eV too low.", "The 4f electrons of Ho are held in the core, so any band edge, level or trapping that they would bring is left out. No run was made at a negative charge, since the search stops where PBEsol shows no level of the defect's own for more electrons, so such a state isn't ruled out.", "With the Fermi level at the valence-band top, the formation energy is −2.62 eV at a charge of +1. By these runs that charge is never stable.", "O₂ is taken as no richer than at 1000 K and 1 bar, and all else is at 0 K. With the Fermi level less than 3.58 eV above the valence-band top its energy is below zero, so it would form until it had pushed the Fermi level back.", "The remaining notes are on the crystal's structure and ground state.", "The crystal lies 31 meV per atom above another structure of this formula, a measured one (COD 2101175) in space group R3c."]}, "run_times": {"this_property": ["Our DFT code, r²SCAN single point, 2 runs: 4 s (10 atoms, 98 k-points) and 25 s (80 atoms, 1 k-point) on 4 vCPUs.", "Our DFT code, r²SCAN single point, 4 runs (80 atoms, 1 k-point): from 14 s to 22 s (spin-polarised, charged cell) on 16 vCPUs (Intel Xeon), summing to 66 s.", "Our DFT code, HSE06 single point with band energies (10 atoms, 4×4×4 k-mesh, bands at 3 k-points): 20 s on 16 vCPUs (AMD EPYC).", "Our DFT code, r²SCAN single point with band energies, 2 runs (10 atoms, 196 k-points): 6 s (bands at 4 k-points) and 14 s (bands at 18 k-points) on 4 vCPUs.", "Our DFT code, r²SCAN DFPT Γ-point phonons, permittivity and Born charges with their ground state (10 atoms, 98 k-points, further k-points of its own for the field's response): 13 s on 16 vCPUs (AMD EPYC).", "pydefect, finite-size charge corrections, 19 runs: 2 to 4 s each on 4 vCPUs, summing to 56 s.", "Its runs, timed or not, include those on the perfect crystal, and any on an element, but not those behind its hull of competing phases."]}}